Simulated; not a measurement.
{"formula": "Mn4O7", "space_group": "P-1", "property": "Bader charges", "method": {"name": "r²SCAN+U (U = 1.7 eV on Mn), with Bader's analysis of the density", "program": "our DFT code", "known_error": "In our tests on over 100 crystals, our DFT code's and VASP's mean charges of an element differed by 0.01 e in the median, and by about 0.3 e at most, in perchlorates, where our DFT code's match a calculation with all the electrons."}, "notes": ["Sites are numbered by element in the order of the structure's list, and are given only where an element's atoms differ by 0.05 e or more.", "A Bader charge is not an oxidation state: in a salt it's usually smaller, and in an alloy it also counts how the atoms share the space.", "Our own script averages the atoms' charges, and gives any maximum of the density on a bond between two like atoms of a non-metal or metalloid to those atoms.", "The remaining notes are on the crystal's structure and ground state.", "In our tests on oxides, the gap in r²SCAN with a U missed measured ones by 0.5 eV on average, and was about as often too wide as too narrow.", "r²SCAN+U can choose the wrong magnetic order, or give one to a crystal that really has none."], "caution": "The crystal's structure or ground state is in some doubt; see the notes after the results.", "values": {"mean_charges_e": {"Mn": 1.94, "O": -1.11}, "charges_of_unlike_sites_e": {"Mn1": 1.98, "Mn2": 1.86, "Mn3": 2.01, "Mn4": 1.9, "O1": -1.15, "O2": -1.09, "O3": -1.14, "O4": -1.1, "O5": -1.11, "O6": -1.07, "O7": -1.09}, "mean_basin_volumes_Å3": {"Mn": 7.3, "O": 11.5}}, "structure": {"cell": {"a": 5.331, "b": 6.894, "c": 7.22, "alpha": 61.42, "beta": 72.04, "gamma": 75.95}, "sites": [["Mn", "2i", 0.1606, 0.0947, 0.2698], ["Mn", "2i", 0.1999, 0.0922, 0.7653], ["Mn", "2i", 0.2818, 0.6308, 0.5871], ["Mn", "2i", 0.2904, 0.6316, 0.0852], ["O", "2i", 0.0052, 0.1694, 0.0324], ["O", "2i", 0.0805, 0.378, 0.2658], ["O", "2i", 0.1572, 0.7898, 0.3078], ["O", "2i", 0.2193, 0.9335, 0.5579], ["O", "2i", 0.3588, 0.3517, 0.5786], ["O", "2i", 0.3959, 0.5304, 0.8415], ["O", "2i", 0.4884, 0.8945, 0.8737]], "relaxed_in": "r²SCAN+U (U = 1.7 eV on Mn)", "starting_structure": "a calculated one from the Open Quantum Materials Database"}, "ground_state": {"method": "r²SCAN+U", "program": "our DFT code", "energy_above_hull_meV_per_atom": 36, "magnetic_order": "ferromagnetic", "kind_of_order_is_decided_in_this_method": false}, "notes_on_the_results": {"notes": ["The remaining notes are on the crystal's structure and ground state.", "Started from a learned potential's guess instead, DFT relaxes the crystal into another form, with space group P-1 and 10.13 Å³ per atom, which is 16 meV per atom lower.", "Another structure of this formula, one built by analogy with a form of V₄O₇, in space group P-1 too, with much the same sites, lies 14 meV per atom below the crystal."]}, "run_times": {"this_property": ["Our DFT code, r²SCAN+U single point with Bader charges (22 atoms, 448 k-points, spin-polarised): 3.0 min on 16 vCPUs (AMD EPYC)."]}}